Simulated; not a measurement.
{"formula": "CaY2", "space_group": "P-3m1", "property": "orbital make-up of the electronic states", "method": {"name": "r²SCAN, with Löwdin's projections of the states", "program": "our DFT code", "known_error": "In our tests on 61 crystals, our DFT code and VASP agreed within 0.05 eV on a centre and 1 point on a share nine times in ten, but another choice of orbitals often changes a share by 10 to 60% of itself, and typically moves a centre by 0.1 eV, or by 0.3 for an early metal's d and 0.7 for a metal's p."}, "notes": ["Our DFT code projects the states on free atoms' orbitals, made orthogonal by Löwdin's method, and our own script averages over energy, so counts and shares are approximate.", "The remaining notes are on the crystal's structure and ground state.", "r²SCAN can give a metal moments that are too large, or that the real one lacks, and can choose the wrong order."], "caution": "The crystal's structure or ground state is in some doubt; see the notes after the results.", "structure": {"cell": {"a": 3.684, "c": 9.226}, "sites": [["Ca", "1a", 0, 0, 0], ["Y", "2d", "1/3", "2/3", 0.3469]], "relaxed_in": "r²SCAN", "starting_structure": "a calculated one from the Alexandria database"}, "values": {"filled_shells": null, "shares_at_the_fermi_level_percent": null}, "ground_state": {"method": "r²SCAN", "program": "our DFT code", "energy_above_hull_meV_per_atom": 74, "magnetic_order": "antiferromagnetic"}, "notes_on_the_results": {"notes": ["A run for this analysis departs from the ground state's: the energy differs by over 25 meV per atom. So one of the two isn't converged, or they are in different states. For that reason its figures, which follow, don't count as the crystal's values. Filled states per atom, of the shells that this analysis covers, with their centre, and in brackets their mean energies around the 10% and the 90% mark: Y 4d, 2.1 electrons at −0.67 eV (−1.70 to −0.07). Energies are from the Fermi level, and states are counted down to −17 eV. A shell may have gaps between its marks, and a little weight in a distant band can pull either one far out. The d shell of Y is wide enough to take in part of its neighbours' states, so its count can be too high.", "A run for this analysis departs from the ground state's: the energy differs by over 25 meV per atom. So one of the two isn't converged, or they are in different states. For that reason its figures, which follow, don't count as the crystal's values. States at the Fermi level, per eV and per atom of each element: Ca 3d 0.201 and Y 4d 0.654. So the states there are 11% Ca 3d, 72% Y 4d and 17% in other orbitals. The d shells of Ca and Y are wide enough to take in part of their neighbours' states, so their shares can be too high. All the states, of both spins, per eV and atom: 0.603 at the Fermi level. Below it they average 2.039 over 0.3 eV and 1.144 over 1.5 eV, and above it 1.358 and 1.534. Averaged over about 0.1 eV, the curve that gives those means has 2.372 at its own Fermi level, so the figures at the Fermi level depend much on how the states are smeared and sampled. Within 1.5 eV of the Fermi level, and averaged over about 0.1 eV, that density is highest (2.43) at −0.05 eV, and stays above half of that from −0.33 to +0.18 eV. It is lowest (0.77) at +0.30 eV.", "The remaining notes are on the crystal's structure and ground state.", "Another structure of this formula, one built by analogy in space group C2/m, lies 21 meV per atom below the crystal."]}, "run_times": {"this_property": ["Our DFT code, r²SCAN single point with density of states, 8 runs (6 atoms, 1,764-point k-mesh for the density of states, spin-polarised): from 58 s (363 k-points) to 2.3 min (867 k-points) on 16 vCPUs (Intel Xeon), summing to 12 min.", "Of these, the runs added for the analysis of the shells (methods run: r²SCAN) used 89 vCPU-minutes.", "Of these, the runs added for the analysis of the Fermi level (methods run: r²SCAN) used 1.7 vCPU-hours.", "A calculation may also rest on runs that weren't added for it."]}}